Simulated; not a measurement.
{"formula": "CuVO3", "space_group": "R-3", "property": "phonon spectrum", "method": {"name": "harmonic phonons by finite displacements in r²SCAN", "program": "The DFT code for the forces and phonopy 4.13 for the interpolation, with our own scripts for the force constants and sums", "known_error": "In our tests of r²SCAN on insulators without moments, the highest optical frequency at Γ, without any longitudinal shift, was typically 1.3% from the measured one (91 crystals) and the entropy at 298 K 1.2% (62), with nine in ten within about 6 and 4%, but one soft polar mode was 30% too low."}, "notes": ["The force constants are from frozen waves at 8 distinct wavevectors, on a superlattice that is at least 14 Å across.", "The LO–TO splitting is from Born charges and ε∞ found by perturbation theory with r²SCAN.", "The sums over the modes are given whether or not the crystal survives to each temperature, and leave out anharmonicity and thermal expansion.", "An instability between the calculated wavevectors could be missed, as could a weak one to a uniform strain.", "The Debye temperature is that of a Debye spectrum with the same mean frequency, and can lie far from the usual one, which rests on the sound waves.", "The dispersion's lines are in the reciprocal axes of the conventional cell, and run from Γ up to the wave that doubles the primitive cell. A point with * is interpolated, which is least sure for the lowest branches, and can make a real mode imaginary. At ζ = 0 the longitudinal modes have their shift for that direction.", "Wavevectors q are in the reciprocal axes of the conventional cell.", "The remaining notes are on the crystal's structure and ground state.", "r²SCAN puts Cu's and Ag's filled d levels too high, so such a compound's gap is typically 0.8 to 1.5 eV too narrow, and can close."], "values": {"has_imaginary_modes": false, "highest_frequency_cm-1": 733, "optical_frequencies_at_gamma_cm-1": [122, 153, 153, 169, 171, 171, 237, 237, 250, 250, 261, 310, 310, 359, 382, 408, 408, 465, 467, 467, 506, 581, 581, 680, 686, 686, 711], "frequencies_at_zone_boundary_cm-1": {"q = (0, 0, 3/2)": [51, 51, 114, 114, 121, 148, 172, 172, 191, 243, 247, 247, 287, 287, 322, 322, 353, 371, 371, 377, 455, 476, 476, 557, 624, 624, 647, 647, 652, 729], "q = (0, 1/2, 1)": [94, 115, 117, 118, 127, 140, 143, 187, 201, 233, 248, 269, 278, 310, 313, 321, 347, 369, 375, 409, 455, 456, 493, 504, 592, 636, 679, 683, 709, 714], "q = (1/2, 0, 1/2)": [95, 102, 108, 114, 119, 144, 164, 189, 193, 235, 245, 261, 281, 294, 310, 313, 351, 374, 400, 436, 438, 453, 471, 491, 613, 644, 659, 674, 696, 733]}, "dispersion_cm-1": {"(ζ, 0, 0)": {"ζ = 0": [0, 0, 0, 122, 153, 153, 169, 171, 175, 237, 237, 250, 261, 310, 310, 314, 359, 382, 408, 436, 465, 467, 467, 506, 581, 658, 680, 686, 686, 711], "ζ = 3/4": [72, 91, 108, 120, 135, 147, 158, 183, 198, 227, 247, 258, 264, 306, 324, 331, 347, 366, 384, 400, 457, 461, 479, 528, 602, 638, 653, 668, 687, 724], "ζ = 3/2": [94, 115, 117, 118, 127, 140, 143, 187, 201, 233, 248, 269, 278, 310, 313, 321, 347, 369, 375, 409, 455, 456, 493, 504, 592, 636, 679, 683, 709, 714]}, "(ζ, ζ, 0)": {"ζ = 0": [0, 0, 0, 122, 153, 153, 169, 171, 175, 237, 237, 250, 261, 310, 310, 314, 359, 382, 408, 436, 465, 467, 467, 506, 581, 658, 680, 686, 686, 711], "ζ = 1/3*": [91, 103, 118, 123, 127, 143, 156, 177, 187, 239, 254, 265, 284, 298, 315, 341, 343, 358, 375, 426, 453, 466, 473, 484, 614, 638, 665, 686, 703, 723], "ζ = 1/2": [94, 115, 117, 118, 127, 140, 143, 187, 201, 233, 248, 269, 278, 310, 313, 321, 347, 369, 375, 409, 455, 456, 493, 504, 592, 636, 679, 683, 709, 714]}, "(0, 0, ζ)": {"ζ = 0": [0, 0, 0, 122, 153, 153, 171, 171, 175, 237, 237, 250, 250, 261, 310, 310, 360, 382, 408, 408, 465, 467, 467, 531, 581, 581, 680, 686, 686, 711], "ζ = 3/4*": [34, 34, 102, 121, 131, 131, 173, 173, 184, 237, 237, 252, 273, 273, 315, 315, 356, 380, 391, 391, 460, 471, 471, 545, 595, 595, 664, 673, 673, 723], "ζ = 3/2": [51, 51, 114, 114, 121, 148, 172, 172, 191, 243, 247, 247, 287, 287, 322, 322, 353, 371, 371, 377, 455, 476, 476, 557, 624, 624, 647, 647, 652, 729]}}, "density_of_states": {"bin_width_cm-1": 40, "percent_of_modes": [0, 2, 10, 9, 7, 5, 8, 7, 8, 7, 3, 9, 3, 1, 1, 4, 7, 6, 2]}, "mean_frequency_cm-1": 353, "mean_frequency_by_element_cm-1": {"Cu": 141, "V": 327, "O": 432}, "debye_temperature_of_the_mean_frequency_K": 677, "widest_gap_cm-1": 24, "branch_groups": [{"branches": 24, "range_cm-1": [0, 557], "kinetic_energy_percent": {"O": 54, "Cu": 25, "V": 21}}, {"branches": 6, "range_cm-1": [581, 733], "kinetic_energy_percent": {"O": 83, "V": 17}}], "zero_point_energy_meV_per_atom": 65.6, "vibrational_free_energy_meV_per_atom": {"50 K": 65, "100 K": 64, "200 K": 55, "298 K": 38, "600 K": -48, "1000 K": -219}, "vibrational_entropy_J_per_K_mol_atoms": {"50 K": 1.2, "100 K": 4.7, "200 K": 12.7, "298 K": 19.6, "600 K": 34.6, "1000 K": 46.8}, "isochoric_heat_capacity_J_per_K_mol_atoms": {"50 K": 2.8, "100 K": 7.9, "200 K": 15.3, "298 K": 19.2, "600 K": 23.2, "1000 K": 24.3}, "isochoric_specific_heat_at_298_K_J_per_g_K": 0.59, "mean_on_site_force_constant_N_per_m": {"Cu": 86, "V": 429, "O": 204}, "rms_displacement_along_one_axis_at_298_K_Å": {"Cu": 0.093, "V": 0.073, "O": 0.084}, "rms_displacement_along_one_axis_at_0_K_Å": {"Cu": 0.046, "V": 0.039, "O": 0.056}, "rms_displacement_by_axis_at_298_K_Å": {"Cu": {"c": 0.1, "perpendicular to c": 0.09}, "V": {"c": 0.074, "perpendicular to c": 0.072}, "O": {"c": 0.09, "perpendicular to c": 0.08}}}, "structure": {"cell": {"a": 4.929, "c": 14.059}, "sites": [["Cu", "6c", 0, 0, 0.1415], ["V", "6c", 0, 0, 0.3552], ["O", "18f", 0.0078, 0.37, 0.9237]], "relaxed_in": "r²SCAN", "starting_structure": "a calculated one from the Materials Project"}, "ground_state": {"method": "r²SCAN", "program": "dft", "energy_above_hull_meV_per_atom": 0, "magnetic_order": "none"}, "notes_on_the_results": {"notes": ["The optical frequencies at Γ are without the shift of the longitudinal modes, which takes none above the highest.", "The zone's boundary is listed only where a wave doubles the cell. The softest mode there has 43% of its kinetic energy on V, 35% on O and 22% on Cu, and moves the atoms mostly perpendicular to c."]}, "run_times": {"this_property": ["r²SCAN single point (10 atoms, 864 k-points): 21 s on 4 vCPUs (AMD EPYC).", "r²SCAN single point, 107 runs: from 21 s (10 atoms, 864 k-points) to 2.2 min (40 atoms, 216 k-points) on 16 vCPUs (AMD EPYC), summing to 2.3 h.", "r²SCAN DFPT permittivity and Born charges with their ground state (10 atoms, 432 k-points, further k-points of its own for the field's response): 12 s on 16 vCPUs (AMD EPYC).", "phonopy, phonon spectrum and thermal properties from given force constants (10 atoms): 9 s on 4 vCPUs (AMD EPYC).", "phonopy, phonon density of states from given force constants (10 atoms): 6 s on 4 vCPUs (AMD EPYC).", "phonopy, phonon dispersion from given force constants (10 atoms): 3 s on 4 vCPUs (AMD EPYC).", "Together these used 37 vCPU-hours."]}}